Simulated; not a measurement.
{"material": "amorphous SiO₂/largely crystalline HfO₂ with an oxide layer of 75% Mo and 25% Ba", "family": "dipole layers between amorphous silica and largely crystalline hafnia", "design": {"dopant": "Mo", "codopant": "Ba", "share": 25}, "added_cations_1e14_per_cm2": {"Ba": 1.81, "Mo": 5.44}, "method": "Learned potentials made this structure. NEP89 quenched the two films, and PET-MAD relaxed them, and then, with every mass set to 25 u, melted the middle of the stack at 5000 K, held it at 3200 K for 4.5 ps, cooled it to 1400 K in 9 ps and then to 100 K, and relaxed it. r²SCAN at 500 eV (PAW, Γ point, dipole correction) then relaxed it for up to 12 steps, towards 0.12 eV/Å. Atoms tagged 0 stayed where the potentials put them, and those tagged 2 moved as one body. The undoped stacks' and crystalline oxides' values were calculated beforehand in the DFT code, with the same PAW files. A threshold shift is the vacuum step of a blank, which is the same stack with a layer of HfO₂, less this stack's.", "check_against_measurements": "This method missed its check: for six elements, differences between mean shifts were 0.32 V off, where 0.25 was allowed and predicting no change gives 0.44. That supports a large change's direction, and not its size. The other quantities are unchecked. No measured shift was compared for Ba. No measured shift was compared for Mo.", "limits": "There is no silicon channel, gate metal or fixed charge, and the layer was put at the interface by hand. The potentials have no explicit long-range electrostatics. PET-MAD's energies favour large dipoles more than r²SCAN's do, so it probably exaggerates differences between layers. The slab's free faces can set its gap. The melt's height is fixed by an assumed volume for each oxide, which the added thickness mostly repeats.", "note": "This is one small glass. Its step scatters from glass to glass by 0.6 to 1.2 V, depending on the layer, so only the mean of many is a prediction. A state's shares are as the DFT code divides it among the atoms, and another division would give other shares.", "zero_of_the_shifts": "The blank only adds HfO₂ to HfO₂, which should shift nothing, yet its vacuum step lies 0.26 ± 0.05 V from that of the stack with no layer, for an unknown cause. So the zero of these shifts is unsure by about that much, and those from the blank were mostly more negative than the measured ones.", "threshold_shift_of_all_cells_V": {"mean": -0.727, "standard_error": 0.089, "cells": 125, "mean_from_the_stack_with_no_layer": -0.458}, "left_out_of_the_mean_because": "the gap was under 0.2 eV", "r2SCAN": {"vacuum_step_hafnia_less_silica_eV": -2.769, "slab_gap_eV": 0.026, "highest_filled_state_shares": {"O": 0.96, "Si": 0.04, "Hf": 0.0, "Mo": 0.0, "Ba": 0.0}, "lowest_empty_state_shares": {"O": 0.35, "Si": 0.01, "Hf": 0.03, "Mo": 0.6, "Ba": 0.0}, "threshold_shift_V": 1.853, "largest_force_left_eV_per_angstrom": 0.1, "dopants": {"Ba": {"effective_coordination_number": 5.9, "oxygen_bond_angstrom": 2.726, "share_of_its_oxygens_on_Si": 0.23, "share_of_its_oxygens_on_Hf": 0.31}, "Mo": {"effective_coordination_number": 3.9, "oxygen_bond_angstrom": 1.781, "share_of_its_oxygens_on_Si": 0.24, "share_of_its_oxygens_on_Hf": 0.4}}, "Si_O_Si_bridges": 44, "oxygens_on_one_Si": 8, "O_O_bonds": 0}, "structure_from_the_learned_potentials": {"cell_angstrom": [10.5, 10.5, 31.0], "elements": "O O O O O O O O O O Si O O Si O Si O Si Si Si O O Si O Si Si O O O O O O O O O Si Si Si Si O O O O Si Si Si Si O O O O O O Si O Si Si Si O Si Si O O O Si O O O O O O O O O Hf O O Hf O O O O Hf Hf O Hf Hf O O O O O O O Hf Hf Hf O O O Hf O O O O Hf O O O O O Hf Hf O O O O Hf O O O Hf Hf O O Hf Hf O O O Hf O Hf O O Hf Hf O Hf O Hf O O O O O O O O O O O O Mo Mo Mo O O Ba O O O O Ba Mo Mo O O O O Mo O", "tags": "1111110101100110011011001100011111101000000011001010110101000101010000002122121222221111211211111221122111122212122222112121221122222111112122111111111111111111111111111111", "positions_angstrom": [[1.694, 5.135, 11.83], [1.375, 6.723, 15.852], [9.5, 9.759, 11.106], [1.105, 0.67, 10.48], [8.047, 7.488, 10.72], [8.66, 6.307, 15.125], [4.453, 9.65, 7.004], [7.533, 5.893, 12.669], [8.537, 1.467, 6.555], [5.58, 6.869, 11.072], [3.14, 4.481, 11.437], [7.376, 3.233, 5.242], [0.946, 4.693, 7.244], [3.264, 3.482, 14.093], [5.786, 0.036, 10.79], [6.876, 3.673, 9.165], [5.668, 2.308, 6.767], [3.712, 0.332, 14.214], [1.426, 2.278, 10.606], [7.638, 4.477, 6.283], [7.207, 4.78, 10.325], [6.978, 2.122, 9.669], [7.037, 1.801, 6.027], [3.736, 7.984, 9.063], [0.701, 4.155, 12.665], [10.374, 10.277, 9.806], [4.227, 7.091, 6.656], [0.634, 2.072, 6.835], [2.06, 8.692, 7.137], [9.087, 2.18, 14.381], [3.971, 4.318, 12.863], [3.675, 5.467, 10.26], [3.985, 9.995, 15.647], [0.316, 2.912, 11.661], [9.343, 7.757, 12.985], [10.15, 5.696, 7.267], [8.562, 8.599, 11.772], [1.544, 3.213, 7.573], [5.978, 0.838, 9.414], [6.539, 0.26, 5.65], [0.088, 8.867, 8.969], [5.784, 6.479, 8.632], [7.687, 3.846, 7.781], [4.573, 2.698, 7.893], [6.211, 0.053, 12.341], [4.615, 6.726, 9.752], [0.469, 8.68, 7.387], [9.09, 5.178, 6.142], [4.946, 10.294, 13.29], [5.279, 3.87, 8.807], [2.285, 0.013, 13.662], [10.352, 9.984, 6.612], [2.875, 2.863, 11.158], [4.191, 8.673, 16.534], [9.738, 0.863, 8.742], [8.89, 6.23, 13.493], [5.798, 6.813, 7.025], [7.089, 6.205, 11.114], [4.536, 1.378, 8.849], [9.944, 0.983, 7.142], [3.575, 8.362, 7.474], [7.379, 9.427, 12.549], [6.461, 5.6, 6.196], [1.641, 3.515, 13.863], [6.073, 9.755, 6.867], [3.91, 2.009, 14.427], [9.519, 5.755, 8.761], [6.605, 8.215, 6.715], [3.15, 3.108, 7.232], [6.627, 10.364, 8.282], [1.504, 2.949, 9.161], [10.481, 7.232, 6.87], [4.643, 1.401, 23.941], [1.283, 7.702, 19.613], [1.14, 8.122, 25.33], [1.138, 9.376, 23.747], [8.124, 10.453, 20.046], [6.389, 5.537, 24.23], [4.894, 2.545, 19.999], [1.143, 6.65, 23.943], [6.389, 4.163, 25.7], [8.136, 9.378, 23.747], [9.89, 5.539, 24.23], [4.642, 2.87, 25.332], [2.433, 0.271, 18.609], [1.198, 3.737, 21.69], [9.808, 1.372, 20.314], [9.939, 5.264, 22.034], [8.14, 6.653, 23.94], [8.131, 5.487, 20.193], [3.081, 2.758, 21.843], [1.143, 4.124, 23.75], [7.387, 8.168, 19.505], [6.499, 0.017, 22.118], [2.965, 6.386, 20.294], [1.039, 9.12, 21.641], [3.166, 1.428, 20.243], [2.892, 1.723, 25.758], [2.89, 4.164, 25.709], [0.456, 10.038, 19.902], [8.156, 3.953, 21.633], [9.885, 1.724, 25.758], [2.892, 6.974, 25.758], [6.393, 7.967, 21.861], [8.074, 2.545, 20.078], [6.3, 6.551, 20.393], [1.178, 5.105, 20.136], [6.39, 9.414, 25.706], [8.14, 1.406, 23.932], [4.64, 6.652, 23.939], [2.734, 10.46, 21.901], [9.888, 0.288, 24.231], [4.742, 3.902, 21.65], [6.389, 6.972, 25.757], [9.89, 6.974, 25.756], [4.646, 9.377, 23.745], [4.637, 4.125, 23.749], [2.89, 0.288, 24.23], [2.722, 7.92, 21.732], [9.835, 2.769, 21.844], [1.139, 1.401, 23.947], [4.512, 9.06, 21.623], [4.642, 8.122, 25.33], [9.838, 10.481, 22.092], [2.89, 9.415, 25.699], [8.14, 2.872, 25.326], [6.453, 1.321, 20.533], [6.441, 2.776, 21.996], [8.14, 4.13, 23.744], [6.395, 1.721, 25.755], [8.139, 8.122, 25.331], [9.888, 4.166, 25.702], [6.392, 0.285, 24.23], [2.95, 5.271, 22.035], [0.426, 9.431, 17.112], [10.026, 6.305, 20.176], [8.082, 9.148, 21.632], [4.578, 7.699, 20.071], [1.14, 2.874, 25.334], [5.628, 8.799, 17.325], [2.891, 5.536, 24.235], [9.885, 9.415, 25.703], [9.768, 7.922, 21.396], [8.656, 3.964, 16.922], [6.739, 1.259, 15.667], [1.464, 1.652, 16.136], [4.737, 5.217, 20.082], [3.017, 5.888, 18.115], [9.578, 6.377, 18.112], [4.731, 0.008, 20.283], [6.788, 1.534, 12.738], [3.538, 4.386, 15.482], [2.996, 8.506, 17.643], [7.344, 2.26, 14.384], [8.452, 5.647, 16.891], [7.041, 9.567, 18.263], [9.976, 5.052, 13.213], [6.833, 5.855, 17.516], [5.532, 3.178, 17.237], [1.22, 2.043, 20.514], [8.306, 9.558, 17.166], [1.22, 4.354, 16.884], [4.061, 7.171, 15.857], [0.059, 10.456, 14.461], [2.732, 5.878, 16.382], [1.484, 9.282, 18.424], [10.336, 2.097, 18.389], [2.841, 2.714, 18.432], [6.726, 3.831, 14.81], [6.444, 0.757, 18.392], [1.296, 2.689, 17.494], [6.386, 5.32, 22.08]]}, "structure_after_r2SCAN": {"cell_angstrom": [10.5, 10.5, 31.0], "elements": "O O O O O O O O O O Si O O Si O Si O Si Si Si O O Si O Si Si O O O O O O O O O Si Si Si Si O O O O Si Si Si Si O O O O O O Si O Si Si Si O Si Si O O O Si O O O O O O O O O Hf O O Hf O O O O Hf Hf O Hf Hf O O O O O O O Hf Hf Hf O O O Hf O O O O Hf O O O O O Hf Hf O O O O Hf O O O Hf Hf O O Hf Hf O O O Hf O Hf O O Hf Hf O Hf O Hf O O O O O O O O O O O O Mo Mo Mo O O Ba O O O O Ba Mo Mo O O O O Mo O", "tags": "1111110101100110011011001100011111101000000011001010110101000101010000002122121222221111211211111221122111122212122222112121221122222111112122111111111111111111111111111111", "positions_angstrom": [[1.649, 5.122, 11.655], [1.411, 6.916, 15.43], [9.505, 9.789, 11.08], [1.131, 0.644, 10.462], [7.991, 7.537, 10.627], [8.61, 6.427, 14.989], [4.453, 9.65, 7.004], [7.548, 5.945, 12.586], [8.537, 1.467, 6.555], [5.54, 6.847, 11.058], [3.115, 4.499, 11.286], [7.376, 3.233, 5.242], [0.946, 4.693, 7.244], [3.332, 3.644, 13.927], [5.821, 0.015, 10.779], [6.876, 3.673, 9.165], [5.668, 2.308, 6.767], [3.799, 0.556, 14.053], [1.454, 2.25, 10.588], [7.638, 4.477, 6.283], [7.205, 4.784, 10.314], [6.973, 2.122, 9.671], [7.037, 1.801, 6.027], [3.736, 7.984, 9.063], [0.705, 4.179, 12.574], [10.388, 10.279, 9.779], [4.227, 7.091, 6.656], [0.634, 2.072, 6.835], [2.06, 8.692, 7.137], [9.241, 2.374, 14.304], [4.001, 4.448, 12.675], [3.635, 5.471, 10.113], [3.906, 10.235, 15.496], [0.338, 2.856, 11.664], [9.421, 7.746, 12.836], [10.15, 5.696, 7.267], [8.573, 8.595, 11.691], [1.544, 3.213, 7.573], [5.978, 0.838, 9.414], [6.539, 0.26, 5.65], [0.088, 8.867, 8.969], [5.784, 6.479, 8.632], [7.687, 3.846, 7.781], [4.573, 2.698, 7.893], [6.343, 0.097, 12.294], [4.602, 6.73, 9.721], [0.469, 8.68, 7.387], [9.09, 5.178, 6.142], [5.116, 10.475, 13.302], [5.279, 3.87, 8.807], [2.438, 0.31, 13.334], [10.352, 9.984, 6.612], [2.899, 2.857, 11.119], [4.219, 8.89, 16.31], [9.738, 0.863, 8.742], [8.915, 6.265, 13.373], [5.798, 6.813, 7.025], [7.068, 6.233, 11.042], [4.536, 1.378, 8.849], [9.944, 0.983, 7.142], [3.575, 8.362, 7.474], [7.428, 9.406, 12.534], [6.461, 5.6, 6.196], [1.711, 3.632, 13.753], [6.073, 9.755, 6.867], [4.024, 2.215, 14.322], [9.519, 5.755, 8.761], [6.605, 8.215, 6.715], [3.15, 3.108, 7.232], [6.627, 10.364, 8.282], [1.504, 2.949, 9.161], [10.481, 7.232, 6.87], [4.676, 1.655, 23.506], [1.281, 7.962, 19.294], [1.173, 8.376, 24.896], [1.171, 9.63, 23.313], [8.155, 10.725, 19.635], [6.422, 5.792, 23.796], [4.938, 2.799, 19.584], [1.176, 6.904, 23.508], [6.422, 4.417, 25.266], [8.169, 9.632, 23.313], [9.923, 5.793, 23.796], [4.675, 3.124, 24.898], [2.445, 0.517, 18.208], [1.241, 3.971, 21.266], [9.836, 1.633, 19.885], [9.978, 5.518, 21.645], [8.173, 6.907, 23.506], [8.203, 5.74, 19.803], [3.119, 3.014, 21.407], [1.176, 4.379, 23.316], [7.5, 8.451, 19.138], [6.535, 0.264, 21.701], [2.998, 6.661, 19.878], [1.077, 9.393, 21.198], [3.198, 1.673, 19.802], [2.925, 1.977, 25.324], [2.923, 4.418, 25.274], [0.415, 10.274, 19.448], [8.185, 4.207, 21.21], [9.918, 1.978, 25.323], [2.925, 7.228, 25.324], [6.433, 8.208, 21.415], [8.095, 2.809, 19.676], [6.346, 6.787, 19.891], [1.203, 5.343, 19.743], [6.422, 9.668, 25.271], [8.174, 1.66, 23.498], [4.673, 6.907, 23.504], [2.755, 10.724, 21.47], [9.921, 0.542, 23.797], [4.773, 4.167, 21.209], [6.422, 7.226, 25.323], [9.923, 7.228, 25.322], [4.679, 9.631, 23.311], [4.67, 4.38, 23.315], [2.923, 0.542, 23.796], [2.772, 8.186, 21.331], [9.873, 3.036, 21.416], [1.172, 1.655, 23.513], [4.563, 9.296, 21.197], [4.675, 8.376, 24.896], [9.883, 10.75, 21.666], [2.923, 9.669, 25.265], [8.173, 3.126, 24.892], [6.485, 1.586, 20.139], [6.466, 3.034, 21.6], [8.173, 4.384, 23.31], [6.428, 1.975, 25.321], [8.172, 8.377, 24.897], [9.922, 4.42, 25.267], [6.425, 0.54, 23.795], [2.995, 5.529, 21.612], [0.542, 9.627, 16.597], [10.092, 6.578, 19.839], [8.11, 9.383, 21.199], [4.625, 7.943, 19.658], [1.173, 3.128, 24.9], [5.702, 9.042, 17.001], [2.924, 5.79, 23.801], [9.918, 9.669, 25.268], [9.802, 8.182, 21.061], [8.445, 4.22, 16.858], [6.839, 1.427, 15.434], [1.505, 1.827, 15.795], [4.766, 5.466, 19.634], [2.952, 6.096, 17.768], [9.646, 6.649, 17.78], [4.768, 0.258, 19.874], [7.057, 1.545, 12.568], [3.626, 4.613, 15.254], [3.062, 8.663, 17.437], [7.502, 2.407, 14.18], [8.363, 5.909, 16.763], [7.125, 9.846, 17.888], [9.985, 5.065, 13.152], [6.784, 6.27, 17.477], [5.545, 3.368, 16.906], [1.25, 2.28, 20.097], [8.371, 9.831, 16.772], [1.189, 4.526, 16.482], [4.117, 7.42, 15.564], [0.173, 10.663, 13.997], [2.777, 6.136, 16.027], [1.48, 9.527, 18.0], [10.31, 2.334, 17.978], [2.878, 2.977, 18.049], [6.81, 3.967, 14.53], [6.495, 1.023, 18.022], [1.314, 2.892, 17.122], [6.412, 5.578, 21.627]]}, "run_times": ["melt and quench of 2 cells with the learned potential PET-MAD, 64 runs (172 atoms): 2,215 to 5,011 s each on 4 vCPUs (AMD EPYC, Intel Xeon).", "r²SCAN relaxation, 128 runs (172 atoms): 112 to 2,247 s each on 16 vCPUs (AMD EPYC, Intel Xeon).", "HSE06 single point, 4 runs (172 atoms): 556 to 752 s each on 16 vCPUs (AMD EPYC, Intel Xeon)."]}